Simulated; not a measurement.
{"material": "amorphous SiO₂/largely crystalline HfO₂ with an oxide layer of Pr, at 3.6×10¹⁴ cations/cm²", "family": "thinner and thicker dipole layers between amorphous silica and largely crystalline hafnia", "design": {"dopant": "Pr", "codopant": null, "share": 50, "cations": 4}, "added_cations_1e14_per_cm2": {"Pr": 3.63}, "method": "Learned potentials made this structure. NEP89 quenched the two films, and PET-MAD relaxed them, and then, with every mass set to 25 u, melted the middle of the stack at 5000 K, held it at 3200 K for 4.5 ps, cooled it to 1400 K in 9 ps and then to 100 K, and relaxed it. r²SCAN in our DFT code at 500 eV (PAW, Γ point, dipole correction) then relaxed it for up to 12 steps, towards 0.12 eV/Å. Atoms tagged 0 stayed where the potentials put them, and those tagged 2 moved as one body. The undoped stacks' and crystalline oxides' values were calculated beforehand in our DFT code, with the same PAW files. A threshold shift is the vacuum step of a blank, which is the same stack with a layer of HfO₂, less this stack's. The learned potential is poor for open 4f shells, so it melted La in place of Pr, and only the DFT relaxation tells the two apart. There Pr is trivalent, with its 4f electrons held in the core, so their levels are left out of the gap. The blank's layer has as many cations as this one. What HSE06 adds to the blank is taken from a blank with eight. No cell was tested for whether bonds still join the silica to the hafnia.", "check_against_measurements": "At this dose the method failed its check. With La, Al and Y, mean shifts from the blank were 0.165 V off, where predicting no shift gives 0.166, though the three came out in the measured order. From the stack with no layer, which wasn't the check's zero, they were 0.05 V off. The measured values were interpolated or scaled from other doses, and the other elements and quantities are unchecked at this one. No measured shift was compared for Pr.", "limits": "There is no silicon channel, gate metal or fixed charge, and the layer was put at the interface by hand. The potentials have no explicit long-range electrostatics. PET-MAD's energies favour large dipoles more than r²SCAN's do, so it probably exaggerates differences between layers. The slab's free faces can set its gap. The melt's height is fixed by an assumed volume for each oxide, which the added thickness mostly repeats.", "note": "This is one small glass. Its step scatters from glass to glass by 0.6 to 1.2 V, depending on the layer, so only the mean of many is a prediction. A state's shares are as our DFT code divides it among the atoms, and another division would give other shares.", "caution": "Some of these results are doubtful; see the notes after them.", "zero_of_the_shifts": "The blank only adds HfO₂ to HfO₂, which should shift nothing, yet its vacuum step lies 0.21 ± 0.05 V from that of the stack with no layer, for an unknown cause. So the zero of these shifts is unsure by about that much, and those from the blank were mostly more negative than the measured ones.", "threshold_shift_of_all_cells_V": {"mean": -0.309, "standard_error": 0.072, "cells": 127, "mean_from_the_stack_with_no_layer": -0.095}, "r2SCAN": {"vacuum_step_hafnia_less_silica_eV": -1.306, "slab_gap_eV": 4.563, "highest_filled_state_shares": {"O": 0.96, "Si": 0.0, "Hf": 0.04, "Pr": 0.0}, "lowest_empty_state_shares": {"O": 0.4, "Si": 0.0, "Hf": 0.59, "Pr": 0.0}, "threshold_shift_V": -0.069, "largest_force_left_eV_per_angstrom": 0.108, "dopants": {"Pr": {"effective_coordination_number": 5.5, "oxygen_bond_angstrom": 2.441, "share_of_its_oxygens_on_Si": 0.45, "share_of_its_oxygens_on_Hf": 0.7}}, "Si_O_Si_bridges": 42, "oxygens_on_one_Si": 12, "O_O_bonds": 0}, "structure_from_the_learned_potentials": {"cell_angstrom": [10.5, 10.5, 28.0], "elements": "O O O O Si O O Si O O O Si O O Si O O Si O O O O O O O O O O Si O Si O Si O O Si O Si O O O O Si O Si O O Si O O Si Si Si O O Si O O O O O Si Si O Si Si O Si Si Si O O O O O O O O O O Hf Hf Hf Hf Hf O Hf O O Hf Hf O O O O O O O O Hf O O O Hf Hf O Hf O O Hf Hf O Hf O O Hf O O O O O O Hf O O Hf Hf Hf O O Hf Hf Hf O Hf O O O O O O O O O O Pr O Pr O Pr O O O Pr", "tags": "0100001010110000100011001011011001110111011010101010100011111110001101102121212122212111221212222211221212211112222121111221121121112222111112211111111111", "positions_angstrom": [[1.927, 1.31, 7.853], [6.551, 1.694, 15.057], [3.949, 4.829, 6.082], [0.362, 1.265, 5.732], [1.901, 1.433, 6.22], [4.692, 8.739, 5.598], [4.125, 1.279, 13.981], [2.369, 4.428, 6.212], [3.556, 1.023, 11.322], [0.579, 6.617, 7.656], [0.439, 5.954, 12.21], [5.171, 0.798, 15.052], [9.398, 4.539, 7.433], [5.057, 4.369, 8.283], [8.849, 8.543, 6.278], [2.846, 0.21, 5.706], [1.303, 0.284, 12.766], [0.757, 1.27, 8.97], [10.086, 7.746, 5.556], [2.122, 8.178, 6.077], [8.299, 10.057, 12.891], [7.875, 6.092, 12.418], [7.41, 8.107, 5.645], [7.438, 3.297, 8.658], [6.368, 4.935, 10.495], [5.612, 6.641, 6.892], [4.669, 8.1, 9.95], [2.307, 6.794, 10.434], [5.364, 5.053, 6.852], [8.768, 4.13, 10.894], [0.491, 4.627, 13.231], [6.166, 9.104, 7.716], [8.04, 3.655, 7.181], [0.133, 3.221, 12.437], [0.274, 5.268, 9.76], [8.882, 8.085, 9.519], [9.86, 1.13, 8.165], [2.224, 0.065, 11.399], [1.195, 5.703, 16.854], [0.362, 2.593, 9.889], [2.357, 2.89, 5.658], [8.251, 9.45, 10.25], [7.819, 5.488, 10.957], [6.804, 4.389, 6.371], [9.752, 2.858, 11.066], [1.598, 4.3, 7.668], [6.393, 0.605, 11.545], [5.981, 8.136, 6.408], [8.888, 1.47, 11.199], [1.528, 5.65, 5.457], [5.083, 1.11, 10.704], [9.491, 1.085, 6.578], [6.055, 3.783, 9.419], [8.904, 10.156, 6.126], [3.611, 9.394, 7.904], [0.962, 7.053, 6.138], [1.996, 4.556, 13.827], [10.35, 7.84, 10.258], [8.115, 6.688, 9.858], [1.266, 0.213, 10.094], [5.299, 2.627, 10.239], [7.97, 0.117, 11.408], [3.514, 7.707, 11.066], [8.875, 8.168, 7.852], [4.966, 9.235, 8.795], [0.256, 5.11, 8.171], [3.946, 7.072, 12.476], [0.891, 9.753, 14.056], [3.306, 9.262, 6.304], [0.73, 6.525, 10.673], [5.164, 0.187, 9.408], [8.444, 2.309, 6.358], [2.831, 6.685, 22.481], [1.14, 0.464, 16.965], [2.827, 1.436, 22.484], [4.391, 5.599, 16.889], [6.329, 9.125, 22.539], [4.425, 0.523, 16.547], [4.576, 1.475, 20.529], [0.595, 8.197, 13.742], [9.83, 5.314, 21.009], [4.579, 2.729, 22.114], [1.08, 7.977, 22.111], [8.026, 6.771, 18.396], [8.078, 7.978, 22.111], [8.464, 5.904, 16.658], [1.045, 7.019, 18.372], [9.583, 8.119, 18.354], [8.078, 1.478, 20.529], [1.079, 2.727, 22.112], [1.071, 1.798, 18.442], [2.83, 9.126, 22.543], [2.283, 9.768, 14.907], [1.081, 4.199, 20.723], [1.075, 1.477, 20.527], [2.83, 3.877, 22.541], [9.828, 6.682, 22.481], [8.076, 6.728, 20.526], [6.096, 2.822, 18.004], [7.977, 0.116, 14.795], [6.327, 6.684, 22.481], [9.829, 3.873, 22.534], [2.901, 8.066, 18.465], [2.832, 0.064, 21.014], [9.876, 4.365, 17.036], [6.329, 1.436, 22.484], [6.329, 5.314, 21.01], [6.427, 6.51, 14.923], [6.338, 5.633, 18.912], [6.049, 8.138, 15.821], [4.665, 1.488, 18.439], [8.079, 9.451, 20.723], [6.329, 0.064, 21.014], [9.83, 9.122, 22.535], [6.33, 3.876, 22.538], [7.962, 1.866, 18.293], [4.577, 6.726, 20.524], [5.957, 9.864, 14.704], [2.93, 2.804, 18.543], [9.916, 0.312, 18.87], [4.053, 8.159, 16.091], [4.579, 4.199, 20.724], [4.579, 7.976, 22.111], [8.136, 8.784, 15.672], [6.348, 0.447, 18.909], [8.08, 2.729, 22.112], [9.921, 9.747, 17.146], [2.743, 9.56, 17.004], [4.579, 9.449, 20.725], [1.089, 3.147, 16.687], [2.776, 4.33, 17.229], [4.564, 6.822, 18.426], [9.831, 0.064, 21.012], [1.083, 9.45, 20.725], [2.83, 5.314, 21.011], [8.079, 4.2, 20.722], [9.852, 5.558, 18.819], [8.368, 0.578, 16.804], [2.799, 5.579, 18.926], [1.023, 8.414, 16.827], [9.839, 2.883, 18.57], [9.83, 1.432, 22.484], [1.078, 6.725, 20.527], [8.26, 3.252, 16.698], [9.996, 4.852, 14.504], [2.668, 7.057, 14.291], [2.754, 9.073, 11.502], [6.213, 4.191, 16.034], [6.316, 7.901, 17.802], [2.234, 2.22, 14.581], [10.138, 10.444, 14.881], [3.834, 3.304, 15.869], [2.921, 0.232, 18.805], [8.848, 6.889, 14.198]]}, "structure_after_r2SCAN": {"cell_angstrom": [10.5, 10.5, 28.0], "elements": "O O O O Si O O Si O O O Si O O Si O O Si O O O O O O O O O O Si O Si O Si O O Si O Si O O O O Si O Si O O Si O O Si Si Si O O Si O O O O O Si Si O Si Si O Si Si Si O O O O O O O O O O Hf Hf Hf Hf Hf O Hf O O Hf Hf O O O O O O O O Hf O O O Hf Hf O Hf O O Hf Hf O Hf O O Hf O O O O O O Hf O O Hf Hf Hf O O Hf Hf Hf O Hf O O O O O O O O O O Pr O Pr O Pr O O O Pr", "tags": "0100001010110000100011001011011001110111011010101010100011111110001101102121212122212111221212222211221212211112222121111221121121112222111112211111111111", "positions_angstrom": [[1.927, 1.31, 7.853], [7.0, 2.151, 14.701], [3.949, 4.829, 6.082], [0.362, 1.265, 5.732], [1.901, 1.433, 6.22], [4.692, 8.739, 5.598], [4.585, 1.678, 13.581], [2.369, 4.428, 6.212], [3.653, 1.057, 11.167], [0.579, 6.617, 7.656], [0.496, 6.125, 12.137], [5.621, 1.259, 14.68], [9.398, 4.539, 7.433], [5.057, 4.369, 8.283], [8.849, 8.543, 6.278], [2.846, 0.21, 5.706], [1.485, 0.523, 12.565], [0.757, 1.27, 8.97], [10.086, 7.746, 5.556], [2.122, 8.178, 6.077], [8.596, 10.021, 12.753], [8.033, 5.999, 12.43], [7.41, 8.107, 5.645], [7.438, 3.297, 8.658], [6.413, 5.005, 10.468], [5.612, 6.641, 6.892], [4.741, 8.092, 9.93], [2.404, 6.82, 10.37], [5.364, 5.053, 6.852], [8.796, 4.137, 10.744], [0.685, 4.773, 13.09], [6.166, 9.104, 7.716], [8.04, 3.655, 7.181], [0.124, 3.376, 12.399], [0.335, 5.295, 9.755], [8.945, 8.11, 9.491], [9.86, 1.13, 8.165], [2.347, 0.11, 11.233], [1.812, 6.254, 16.374], [0.436, 2.602, 9.883], [2.357, 2.89, 5.658], [8.344, 9.5, 10.157], [7.887, 5.501, 10.941], [6.804, 4.389, 6.371], [9.807, 2.924, 11.028], [1.598, 4.3, 7.668], [6.529, 0.578, 11.501], [5.981, 8.136, 6.408], [8.969, 1.527, 11.193], [1.528, 5.65, 5.457], [5.216, 1.119, 10.674], [9.491, 1.085, 6.578], [6.085, 3.826, 9.423], [8.904, 10.156, 6.126], [3.611, 9.394, 7.904], [0.962, 7.053, 6.138], [2.214, 4.591, 13.513], [10.438, 7.901, 10.174], [8.188, 6.731, 9.883], [1.292, 0.162, 10.007], [5.423, 2.649, 10.273], [8.107, 0.13, 11.332], [3.593, 7.722, 11.051], [8.875, 8.168, 7.852], [4.966, 9.235, 8.795], [0.256, 5.11, 8.171], [4.072, 7.136, 12.45], [1.237, 10.018, 13.855], [3.306, 9.262, 6.304], [0.826, 6.597, 10.587], [5.251, 0.186, 9.38], [8.444, 2.309, 6.358], [3.359, 7.194, 22.09], [1.678, 1.001, 16.532], [3.355, 1.945, 22.092], [4.879, 6.042, 16.487], [6.857, 9.634, 22.148], [4.852, 1.006, 16.165], [5.104, 1.984, 20.138], [0.883, 8.46, 13.656], [10.358, 5.823, 20.618], [5.107, 3.238, 21.722], [1.608, 8.486, 21.72], [8.511, 7.288, 18.016], [8.606, 8.487, 21.72], [9.027, 6.488, 16.276], [1.541, 7.473, 18.009], [10.067, 8.619, 18.042], [8.606, 1.987, 20.137], [1.608, 3.236, 21.721], [1.532, 2.3, 18.06], [3.358, 9.635, 22.152], [2.7, 10.051, 14.582], [1.609, 4.708, 20.332], [1.603, 1.986, 20.136], [3.358, 4.386, 22.15], [10.356, 7.191, 22.09], [8.604, 7.237, 20.135], [6.513, 3.354, 17.595], [8.414, 0.525, 14.526], [6.856, 7.194, 22.09], [10.358, 4.382, 22.143], [3.382, 8.546, 18.171], [3.36, 0.573, 20.623], [10.313, 4.846, 16.605], [6.857, 1.945, 22.092], [6.857, 5.823, 20.619], [6.87, 6.969, 14.672], [6.851, 6.125, 18.526], [6.516, 8.61, 15.519], [5.143, 2.002, 18.051], [8.607, 9.96, 20.332], [6.857, 0.574, 20.622], [10.358, 9.631, 22.143], [6.858, 4.385, 22.147], [8.384, 2.426, 17.906], [5.105, 7.235, 20.133], [6.395, 10.315, 14.415], [3.418, 3.278, 18.193], [10.514, 0.788, 18.505], [4.528, 8.6, 15.887], [5.107, 4.708, 20.333], [5.107, 8.485, 21.72], [8.566, 9.23, 15.463], [6.847, 0.981, 18.509], [8.608, 3.238, 21.721], [10.388, 10.219, 16.836], [3.236, 10.041, 16.728], [5.107, 9.958, 20.333], [1.57, 3.657, 16.359], [3.284, 4.766, 16.852], [5.048, 7.294, 18.027], [10.359, 0.573, 20.62], [1.611, 9.959, 20.334], [3.358, 5.823, 20.62], [8.607, 4.71, 20.331], [10.405, 6.049, 18.414], [8.858, 1.098, 16.477], [3.296, 6.048, 18.531], [1.51, 8.918, 16.546], [10.286, 3.351, 18.159], [10.358, 1.941, 22.093], [1.606, 7.234, 20.136], [8.65, 3.817, 16.352], [10.321, 5.151, 14.416], [2.945, 7.43, 14.38], [2.83, 9.111, 11.431], [6.6, 4.628, 15.519], [6.789, 8.403, 17.494], [2.642, 2.462, 14.365], [10.54, 10.805, 14.652], [4.318, 3.702, 15.516], [3.425, 0.718, 18.445], [9.196, 7.247, 13.912]]}, "notes_on_the_results": {"known_limit": "Where our DFT code holds a lanthanide's 4f shell in the core, it uses pslibrary's PAW files with an added f projector. That projector was set by agreement with VASP, so a repeat in VASP isn't wholly independent. "}, "run_times": ["melt and quench of 2 cells with the learned potential PET-MAD, 64 runs (154 atoms): 2,975 to 7,373 s each on 4 vCPUs (AMD EPYC, Intel Xeon).", "r²SCAN relaxation in our DFT code, 128 runs (154 atoms): 126 to 710 s each on 16 vCPUs (AMD EPYC, Intel Xeon).", "HSE06 single point in our DFT code, 4 runs (154 atoms): 412 to 942 s each on 16 vCPUs (AMD EPYC, Intel Xeon)."]}